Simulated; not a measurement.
{"formula": "Bi3O3(AsO4)", "space_group": "R3m", "property": "dielectric response", "method": {"name": "r²SCAN perturbation theory, at 0 K", "program": "dft", "known_error": "In our tests of r²SCAN on salts of Pb or Bi, without spin–orbit coupling, the static permittivity was typically 17% from the measured one and up to 68% (12 crystals), and no electronic permittivity under 10 was compared with a measurement."}, "notes": ["r²SCAN can greatly overstate the polar distortion of a salt of Pb or Bi, and the frequencies and the static permittivity may then be well off.", "The indices and the reflectance, at normal incidence, hold well below the gap and above the vibrations, and the polarisability is by Clausius and Mossotti's relation. A single permittivity is a mean over directions, and the single index and the reflectance follow from the mean electronic permittivity. The principal indices are listed lowest first, and the birefringence is their spread.", "Tensors have x along a and y in the plane of a and b, and a Born tensor is that of the atom at its site's listed position, with a row for each direction of the field. An element's sites are numbered in the structure's order.", "The listed frequencies are harmonic, at Γ and transverse, with each degenerate set given once. Stability away from Γ wasn't calculated.", "The remaining notes are on the crystal's structure and ground state.", "With spin–orbit coupling a gap in r²SCAN is usually too narrow, so it needn't be nearer the real one than the gap without."], "caution": "Some of these results are doubtful; see the notes after them.", "values": {"static_permittivity": 25.4, "electronic_permittivity": 4.96, "ionic_permittivity": 20.5, "refractive_index": 2.23, "principal_refractive_indices": [2.19, 2.19, 2.302], "birefringence": 0.113, "reflectance_below_the_gap": 0.145, "electronic_polarisability_Å3_per_formula_unit": 23.2, "static_permittivity_tensor": [[24.6, 0, 0], [0, 24.6, 0], [0, 0, 27.2]], "electronic_permittivity_tensor": [[4.79, 0, 0], [0, 4.79, 0], [0, 0, 5.3]], "born_charges_e": [{"site": "Bi", "mean": 4.22, "tensor": [[3.87, 0.19, -0.6], [0.19, 4.08, 0.34], [-0.45, 0.26, 4.71]]}, {"site": "As", "mean": 4.37, "tensor": [[4.41, 0, 0], [0, 4.41, 0], [0, 0, 4.27]]}, {"site": "O1", "mean": -2.57, "tensor": [[-1.78, 0, 0], [0, -1.78, 0], [0, 0, -4.15]]}, {"site": "O2", "mean": -2.49, "tensor": [[-2.02, -0.94, 0.82], [-0.94, -3.11, -0.47], [0.55, -0.32, -2.33]]}, {"site": "O3", "mean": -2.33, "tensor": [[-2.62, 0.57, -0.88], [0.57, -1.96, 0.51], [-0.7, 0.4, -2.42]]}], "infrared_active_frequencies_cm-1": [42, 98, 132, 139, 142, 175, 189, 299, 305, 365, 375, 395, 417, 598, 698, 726, 773], "permittivity_that_each_adds": [5.81, 3.88, 3.28, 2.66, 0.0, 0.0, 1.13, 0.37, 0.38, 0.98, 0.0, 0.74, 0.04, 0.69, 0.22, 0.28, 0.02], "other_optical_frequencies_cm-1": [56, 185, 477], "highest_polar_longitudinal_frequency_cm-1": 791}, "structure": {"cell": {"a": 7.977, "c": 9.29}, "sites": [["Bi", "9b", 0.1563, 0.8437, 0], ["As", "3a", 0, 0, 0.6456], ["O", "3a", 0, 0, 0.8309], ["O", "9b", 0.2083, 0.7917, 0.7457], ["O", "9b", 0.2177, 0.7823, 0.2473]], "relaxed_in": "r²SCAN", "starting_structure": "a calculated one, made by putting other elements into a structure from the Materials Project or the Crystallography Open Database and relaxing it with the learned potential PET-OMat"}, "ground_state": {"method": "r²SCAN", "program": "dft", "energy_above_hull_meV_per_atom": 57, "magnetic_order": "none"}, "notes_on_the_results": {"notes": ["Of the 20.5 that the ions add to the mean permittivity, 5.81 comes from the vibration at 42 cm⁻¹ (kinetic energy 89% Bi), 3.88 from that at 98 cm⁻¹ (39% O, 31% As and 30% Bi) and 3.28 from that at 132 cm⁻¹ (71% Bi and 21% O). The polar vibrations' mean frequency, weighted by what each adds and taken over inverse squares, is 71 cm⁻¹.", "The lowest optical vibration's kinetic energy is 89% Bi, and the highest one's 99% O.", "In this method a strain lowers the structure's energy, so it is mechanically unstable, and these values are for it undistorted.", "The remaining notes are on the crystal's structure and ground state.", "Without spin–orbit coupling, a wide gap in r²SCAN of an oxide of Bi is typically within about 10% of the measured edge of absorption."]}, "run_times": {"this_property": ["r²SCAN DFPT Γ-point phonons, permittivity and Born charges with their ground state (11 atoms, 108 k-points, further k-points of its own for the field's response): 2.3 min on 4 vCPUs (Intel Xeon Platinum 8488C)."]}}